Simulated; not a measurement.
{"fragment": "Ir(CH3C(O)CHC(CH2)O)(acac)", "formula": "IrC10H13O4", "abbreviations": {"acac": "acetylacetonate, C5H7O2"}, "face": "IrSi(011)", "about": "Part of a network of reactions for the thermal atomic layer deposition of IrSi on itself. The slab was cut from the crystal at rev-vdW-DF2's lattice (a = 5.556, b = 3.295, c = 6.265 Å), and is 7.4 Å thick, with its lowest 50% of atoms held and Si outermost. In rev-vdW-DF2 it had the lowest surface energy, by only 1 to 3%, of 38 endings of 9 low-index faces that aren't polar, each in its smallest cell, at chemical potentials midway between those of the film's equilibria with its two neighbouring solids. In rev-vdW-DF2's tests of this slab with Cl, CO and an adatom, a finer k-mesh than the energies' moved an energy of adsorption by up to 0.03 eV (1.6%), and more held layers by 0.07 eV (4.1%), where the percentages are of those energies' mean size.", "method": "Plane-wave PAW DFT. rev-vdW-DF2 made the structures and vibrations, from starts that learned potentials proposed, and r²SCAN+rVV10, optB88-vdW and RPBE are single points on those structures. optB88-vdW is close kin to rev-vdW-DF2, so their agreement shows little, and RPBE has no dispersion, so it binds large fragments too weakly. A star marks what is adsorbed. Each fragment is alone in its cell on a clean face, where a film that grows is crowded and rough. Energies are electronic, with no zero-point energy unless they say so. The slab is Ir48Si48, with its lowest 48 atoms held, in a cell of 1.57 nm² by 25 Å, with a dipole correction. Its k-mesh is 2×2 shifted for structures and 2×2 shifted for energies, which are extrapolated from a Gaussian smearing of 0.2 eV. Each energy had a search for lower electronic states. rev-vdW-DF2's also tested for a magnet, and the other methods have spin only where it found one. Free molecules and solids were relaxed in rev-vdW-DF2 too, in cells and meshes of their own, and each method has one cutoff for them and the slab. Atoms count as bonded within 1.22 times the sum of their covalent radii plus 0.1 Å, and hollows of different stacking aren't told apart. Wavenumbers are with the slab held still, so by the reduced mass the stretch of a bond to one of its atoms is too low, by up to about half where that atom is much the lighter.", "search": "The learned potential PET-MAD relaxed 112 starts, which were made by docking it at random sites. It then tried 96 changes to the lowest. Another learned potential relaxed 144 more starts. DFT relaxed 5 of the proposed structures. Its state came from none of those searches' starts, but from a second search or a saddle's descent.", "known_errors": ["Against 9 binding energies of H, O and small molecules on Ru, Rh and Ir, derived from measurements, the mean absolute error was 0.33 eV (29% of the mean size) in rev-vdW-DF2, 0.49 (43%) in r²SCAN+rVV10, 0.33 (29%) in optB88-vdW and 0.29 (25%) in RPBE. In rev-vdW-DF2, all of them were too strong. RPBE's error is mostly that of NH₃ and two alkanes, which it binds too weakly or not at all. In rev-vdW-DF2, 7 differences between them of over 0.2 eV (0.61 on average) were 25% off, and 100% had the right sign. So rev-vdW-DF2 missed our pass mark (0.2 eV and 25%, with differences under 50% off and 85% right in sign). Trends between faces are barely tested. No measured case had a halogen, a precursor or a large ligand, or was on Mo or a compound.", "In all 26 whole reactions that were checked against tabulated enthalpies (of metal halides, carbonyls and RuO₄), all four methods put the way from the gaseous precursor to the film too far uphill, by a mean 1.6 to 1.9 eV a molecule (47% to 57% of the mean size). Their spread doesn't show this error, and how it's shared among the steps is unknown.", "A random 75 early fragments were searched again, about three times as hard and from another seed. In rev-vdW-DF2 that found a state over 0.1 eV lower (3% of a mean formation energy) in 6 of them, by at most 0.8 eV. The larger ones among them had had about 50 to 65 starts on PET-MAD, where later ones have 112."], "first_starts_that_became_something_else_on_PET-MAD": {"Ir(CH3C(O)CHC(CH3)(O)CH2C(O)CHC(CH3)O)*": 1, "Ir(CH3C(O)CHC(O)CH2OC(CH3)CHC(CH3)O)*": 1}, "formation_energy_eV": {"reaction": "Ir(solid) + 10 CH4(g) + 4 H2O(g) → Ir(CH3C(O)CHC(CH2)O)(acac)* + 17.5 H2(g)", "rev-vdW-DF2": 8.78, "r²SCAN+rVV10": 9.54, "optB88-vdW": 8.43, "RPBE": 13.18, "range": "4.75 eV, 48% of their mean size (1.11 eV without RPBE)", "signs": "agree"}, "in_rev-vdW-DF2": {"bonded": "Ir to 4 Ir and 2 Si; C to 1 Si (×2); O to 1 Si (×2); C to 1 Ir and 1 Si", "bonds_to_the_slab_Å": {"Ir1–Si(s)": [2.28, 2.48], "Ir1–Ir(s)": [2.71, 2.76, 2.79, 2.95], "C2–Si(s)": [1.99], "O14–Si(s)": [1.75], "C19–Ir(s)": [2.28], "C19–Si(s)": [2.4], "O20–Si(s)": [1.68], "C21–Si(s)": [1.98]}, "own_bonds_Å": {"C2–C5": 1.48, "Ir1–O6": 2.17, "C5–O6": 1.28, "C5–C7": 1.44, "C7–C9": 1.38, "C9–C10": 1.48, "C9–O14": 1.35, "C15–C19": 1.51, "C19–O20": 1.42, "C19–C21": 1.55, "C21–C23": 1.47, "C23–C24": 1.51, "Ir1–O28": 2.15, "C23–O28": 1.25}, "bader_charge_e": -3.01, "bader_charges_e": {"Ir1": -0.22, "C2": -0.55, "C5": 0.78, "O6": -1.08, "C7": -0.06, "C9": 0.59, "C10": 0.02, "O14": -1.32, "C15": 0.03, "C19": 0.41, "O20": -1.29, "C21": -0.53, "C23": 0.87, "C24": 0.0, "O28": -1.12}, "work_function_eV": {"clean": 4.95, "with_it": 4.24}, "d_band_centre_of_the_bonded_atoms_when_clean_eV": -2.12, "largest_move_of_a_slab_atom_Å": 0.36, "poses_and_their_eV_above_it_on_the_structures_mesh": [["Ir to 4 Ir and 2 Si; C to 1 Si (×2); O to 1 Si (×2); C to 1 Ir and 1 Si", 0.0], ["Ir to 4 Ir and 2 Si; C to 1 Si (×2); O to 1 Si (×3); C to 1 Ir and 1 Si", 0.49], ["Ir to 4 Ir and 2 Si; C to 1 Ir; O to 1 Si (×2)", 0.5], ["Ir to 4 Ir and 2 Si; C to 1 Ir; O to 1 Si (×2)", 0.67], ["Ir to 1 Si; O to 1 Si; C to 1 Si", 0.79]], "structure_Å": "Ir1 0.00 0.00 0.83; C2 0.00 4.05 2.12; H3 -1.01 3.97 2.55; H4 0.57 4.87 2.56; C5 0.70 2.74 2.18; O6 -0.02 1.67 2.20; C7 2.13 2.72 2.04; H8 2.58 3.62 1.60; C9 2.98 1.70 2.41; C10 2.68 0.62 3.38; H11 2.72 -0.36 2.86; H12 3.48 0.60 4.14; H13 1.70 0.73 3.85; O14 4.24 1.66 1.91; C15 -5.54 1.18 2.32; H16 -6.39 0.49 2.20; H17 -5.27 1.21 3.39; H18 -5.85 2.18 2.00; C19 -4.33 0.71 1.54; O20 -3.26 1.63 1.67; C21 -3.92 -0.74 1.92; H22 -4.73 -1.19 2.52; C23 -2.62 -1.18 2.46; C24 -2.69 -2.40 3.34; H25 -3.21 -2.17 4.28; H26 -1.68 -2.77 3.56; H27 -3.27 -3.19 2.84; O28 -1.48 -0.73 2.21; Si(s) 0.06 0.01 -1.65; Ir(s) 2.00 1.21 -0.71; Ir(s) -2.27 -0.28 -1.03; Ir(s) -0.30 -2.22 -0.69; Ir(s) -0.59 2.22 -0.71; Si(s) 1.90 -1.15 0.31; Si(s) -0.35 4.47 0.20; Si(s) 4.34 1.56 0.17; Ir(s) -4.92 0.67 -0.66; Si(s) -2.86 1.90 0.06; Si(s) -4.12 -1.47 0.10"}, "run_times": ["a search for a fragment's poses with the learned potential PET-MAD (124 atoms): 1,101 s on 16 vCPUs (AMD EPYC).", "relaxations with a learned potential, and not DFT (124 atoms): 28 s on one shared H100.", "rev-vdW-DF2 relaxation of a slab, 6 runs (96 to 124 atoms): 55 to 1,035 s each on 16 vCPUs (AMD EPYC, Intel Xeon).", "rev-vdW-DF2 single point on a slab, with a search for lower electronic states, 3 runs (96 to 124 atoms): 29 to 1,427 s each on 16 vCPUs (AMD EPYC, Intel Xeon).", "r²SCAN+rVV10 single point on a slab, with a search for lower electronic states, 2 runs (96 to 124 atoms): 116 to 165 s each on 16 vCPUs (AMD EPYC).", "optB88-vdW single point on a slab, with a search for lower electronic states, 2 runs (96 to 124 atoms): 31 to 60 s each on 16 vCPUs (AMD EPYC).", "RPBE single point on a slab, with a search for lower electronic states, 2 runs (96 to 124 atoms): 21 to 43 s each on 16 vCPUs (AMD EPYC).", "rev-vdW-DF2 force constants of an adsorbate by finite differences in the DFT code, 5 runs (124 atoms): 733 to 1,142 s each on 16 vCPUs (AMD EPYC, Intel Xeon)."]}